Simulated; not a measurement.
{"series": "Ions by the loss of F from IrHₙF, in the gas", "what_changes": "the number of H ligands, n", "about": "These values are gathered from the members' own records, and the series may have further members that aren't given here. A pair of members is compared in the methods that have both. The methods disagree on it if two put it in opposite orders, each by more than any stated margin, and it's otherwise too close to tell if one is within that margin. Signs are counted likewise. A percentage is null where the mean size is within the margin. Agreement between methods doesn't show that they're right.", "quantities": [{"quantity": "the threshold at 0 K of dissociative attachment, with the electron on what is lost, in eV", "methods_and_checks": ["A threshold is the least energy that an electron has to bring for the parts at rest, with no barrier or resonance calculated, and a negative one means that the step gives out energy. Single points in PySCF, in a triple-zeta basis with diffuse functions (quadruple zeta for CCSD(T)), on ωB97X-D3(BJ) structures, with a shared spin–orbit shift and, unless the value is vertical, zero-point energy. A member may never have been made. Each ion has the lowest form that any start reached. Other isomers weren't searched for, and may lie lower. Thresholds of attachment aren't checked against measurements."], "members": [{"member": "e⁻ + IrF → Ir + F⁻", "note": "The spin–orbit shift, which is only rough for a transition metal's ions, is 0.18 eV for this value.", "ωB97M-V": 0.84, "PBE0-D3(BJ)": 0.72, "r²SCAN-D4": 1.03, "B2GP-PLYP-D3(BJ)": 0.64, "CCSD(T)": 0.68}, {"member": "e⁻ + IrHF → IrH + F⁻", "note": "The quartet of IrHF lies too close to its doublet to be sure of its spin.", "ωB97M-V": 0.66, "PBE0-D3(BJ)": 0.62, "r²SCAN-D4": 0.78, "B2GP-PLYP-D3(BJ)": 0.51, "CCSD(T)": 0.56}, {"member": "e⁻ + IrH2F → IrH2 + F⁻", "ωB97M-V": 0.73, "PBE0-D3(BJ)": 0.72, "r²SCAN-D4": 0.88, "B2GP-PLYP-D3(BJ)": 0.62, "CCSD(T)": 0.66}], "agreement": {"margin": 0.05, "all methods": {"on_each_member's_sign": {"agree": 3, "disagree": 0}, "on_each_pair's_order": {"agree": 2, "disagree": 0, "too_close_to_tell": 1}}, "PBE0-D3(BJ) against ωB97M-V": {"on_each_member's_sign": {"agree": 3, "disagree": 0}, "on_each_pair's_order": {"agree": 2, "disagree": 0, "too_close_to_tell": 1}, "mean_difference": -0.0567, "mean_absolute_difference_as_percent_of_the_mean_size": 7.6, "mean_absolute_difference_in_changes_between_members_as_percent_of_their_mean_size": 61.1}, "r²SCAN-D4 against ωB97M-V": {"on_each_member's_sign": {"agree": 3, "disagree": 0}, "on_each_pair's_order": {"agree": 3, "disagree": 0}, "mean_difference": 0.153, "mean_absolute_difference_as_percent_of_the_mean_size": 20.6, "mean_absolute_difference_in_changes_between_members_as_percent_of_their_mean_size": 38.9}, "B2GP-PLYP-D3(BJ) against ωB97M-V": {"on_each_member's_sign": {"agree": 3, "disagree": 0}, "on_each_pair's_order": {"agree": 2, "disagree": 0, "too_close_to_tell": 1}, "mean_difference": -0.153, "mean_absolute_difference_as_percent_of_the_mean_size": 20.6, "mean_absolute_difference_in_changes_between_members_as_percent_of_their_mean_size": 50.0}, "CCSD(T) against ωB97M-V": {"on_each_member's_sign": {"agree": 3, "disagree": 0}, "on_each_pair's_order": {"agree": 2, "disagree": 0, "too_close_to_tell": 1}, "mean_difference": -0.11, "mean_absolute_difference_as_percent_of_the_mean_size": 14.8, "mean_absolute_difference_in_changes_between_members_as_percent_of_their_mean_size": 50.0}}}, {"quantity": "the threshold at 0 K of dissociative ionisation, in eV", "methods_and_checks": ["A threshold is the least energy that an electron has to bring for the parts at rest, with no barrier or resonance calculated, and a negative one means that the step gives out energy. Single points in PySCF, in a triple-zeta basis with diffuse functions (quadruple zeta for CCSD(T)), on ωB97X-D3(BJ) structures, with a shared spin–orbit shift and, unless the value is vertical, zero-point energy. A member may never have been made. Each ion has the lowest form that any start reached. Other isomers weren't searched for, and may lie lower. The check that follows covers only the members that are marked as within it. On 16 measured thresholds of dissociative ionisation (of halomethanes, three hydrides and three carbonyls), ωB97M-V is off by a mean of 0.25 eV (2.1%), which passes the limit of 3% that was set beforehand, as do its trends."], "members": [{"member": "e⁻ + IrF → Ir⁺ + F + 2 e⁻", "note": "The methods disagree on the spin of Ir⁺: the triplet is lower in ωB97M-V, by up to 0.13 eV. The relaxed Ir⁺ is taken as the quintet in every method. The spin–orbit shift, which is only rough for a transition metal's ions, is 0.23 eV for this value.", "ωB97M-V": 13.04, "PBE0-D3(BJ)": 12.8, "r²SCAN-D4": 13.16, "B2GP-PLYP-D3(BJ)": 12.8, "CCSD(T)": 12.69}, {"member": "e⁻ + IrHF → IrH⁺ + F + 2 e⁻", "note": "The quartet of IrHF lies too close to its doublet to be sure of its spin.", "ωB97M-V": 12.8, "PBE0-D3(BJ)": 12.65, "r²SCAN-D4": 12.9, "B2GP-PLYP-D3(BJ)": 12.68, "CCSD(T)": 12.64}, {"member": "e⁻ + IrH2F → IrH2⁺ + F + 2 e⁻", "ωB97M-V": 12.8, "PBE0-D3(BJ)": 12.7, "r²SCAN-D4": 12.98, "B2GP-PLYP-D3(BJ)": 12.78, "CCSD(T)": 12.79}], "agreement": {"margin": 0.05, "all methods": {"on_each_member's_sign": {"agree": 3, "disagree": 0}, "on_each_pair's_order": {"agree": 0, "disagree": 1, "too_close_to_tell": 2}}, "PBE0-D3(BJ) against ωB97M-V": {"on_each_member's_sign": {"agree": 3, "disagree": 0}, "on_each_pair's_order": {"agree": 2, "disagree": 0, "too_close_to_tell": 1}, "mean_difference": -0.163, "mean_absolute_difference_as_percent_of_the_mean_size": 1.3, "mean_absolute_difference_in_changes_between_members_as_percent_of_their_mean_size": 58.3}, "r²SCAN-D4 against ωB97M-V": {"on_each_member's_sign": {"agree": 3, "disagree": 0}, "on_each_pair's_order": {"agree": 2, "disagree": 0, "too_close_to_tell": 1}, "mean_difference": 0.133, "mean_absolute_difference_as_percent_of_the_mean_size": 1.0, "mean_absolute_difference_in_changes_between_members_as_percent_of_their_mean_size": 33.3}, "B2GP-PLYP-D3(BJ) against ωB97M-V": {"on_each_member's_sign": {"agree": 3, "disagree": 0}, "on_each_pair's_order": {"agree": 1, "disagree": 0, "too_close_to_tell": 2}, "mean_difference": -0.127, "mean_absolute_difference_as_percent_of_the_mean_size": 1.0, "mean_absolute_difference_in_changes_between_members_as_percent_of_their_mean_size": 91.7}, "CCSD(T) against ωB97M-V": {"on_each_member's_sign": {"agree": 3, "disagree": 0}, "on_each_pair's_order": {"agree": 0, "disagree": 1, "too_close_to_tell": 2}, "mean_difference": -0.173, "mean_absolute_difference_as_percent_of_the_mean_size": 1.3, "mean_absolute_difference_in_changes_between_members_as_percent_of_their_mean_size": 141.7}}}, {"quantity": "the threshold at 0 K of dissociative attachment, with the electron on what remains, in eV", "methods_and_checks": ["A threshold is the least energy that an electron has to bring for the parts at rest, with no barrier or resonance calculated, and a negative one means that the step gives out energy. Single points in PySCF, in a triple-zeta basis with diffuse functions (quadruple zeta for CCSD(T)), on ωB97X-D3(BJ) structures, with a shared spin–orbit shift and, unless the value is vertical, zero-point energy. A member may never have been made. Each ion has the lowest form that any start reached. Other isomers weren't searched for, and may lie lower. Thresholds of attachment aren't checked against measurements."], "members": [{"member": "e⁻ + IrF → Ir⁻ + F", "note": "ωB97M-V is 0.41 eV from CCSD(T) for this value, so the main value is unsure. The spin–orbit shift, which is only rough for a transition metal's ions, is 0.40 eV for this value.", "ωB97M-V": 2.78, "PBE0-D3(BJ)": 2.53, "r²SCAN-D4": 2.73, "B2GP-PLYP-D3(BJ)": 2.49, "CCSD(T)": 2.37}, {"member": "e⁻ + IrHF → IrH⁻ + F", "note": "ωB97M-V is 0.37 eV from CCSD(T) for this value, so the main value is unsure. The quartet of IrHF lies too close to its doublet to be sure of its spin. Its own record has more doubts.", "ωB97M-V": 2.86, "PBE0-D3(BJ)": 2.65, "r²SCAN-D4": 2.76, "B2GP-PLYP-D3(BJ)": 2.69, "CCSD(T)": 2.49}, {"member": "e⁻ + IrH2F → IrH2⁻ + F", "note": "The methods disagree on the spin of IrH2⁻: the triplet is lower in ωB97M-V, by up to 0.03 eV. The relaxed IrH2⁻ is taken as the singlet in every method. ωB97M-V is 0.39 eV from CCSD(T) for this value, so the main value is unsure.", "ωB97M-V": 3.33, "PBE0-D3(BJ)": 3.12, "r²SCAN-D4": 3.26, "B2GP-PLYP-D3(BJ)": 2.96, "CCSD(T)": 2.93}], "agreement": {"margin": 0.05, "all methods": {"on_each_member's_sign": {"agree": 3, "disagree": 0}, "on_each_pair's_order": {"agree": 2, "disagree": 0, "too_close_to_tell": 1}}, "PBE0-D3(BJ) against ωB97M-V": {"on_each_member's_sign": {"agree": 3, "disagree": 0}, "on_each_pair's_order": {"agree": 3, "disagree": 0}, "mean_difference": -0.223, "mean_absolute_difference_as_percent_of_the_mean_size": 7.5, "mean_absolute_difference_in_changes_between_members_as_percent_of_their_mean_size": 7.3}, "r²SCAN-D4 against ωB97M-V": {"on_each_member's_sign": {"agree": 3, "disagree": 0}, "on_each_pair's_order": {"agree": 2, "disagree": 0, "too_close_to_tell": 1}, "mean_difference": -0.0733, "mean_absolute_difference_as_percent_of_the_mean_size": 2.5, "mean_absolute_difference_in_changes_between_members_as_percent_of_their_mean_size": 9.1}, "B2GP-PLYP-D3(BJ) against ωB97M-V": {"on_each_member's_sign": {"agree": 3, "disagree": 0}, "on_each_pair's_order": {"agree": 3, "disagree": 0}, "mean_difference": -0.277, "mean_absolute_difference_as_percent_of_the_mean_size": 9.3, "mean_absolute_difference_in_changes_between_members_as_percent_of_their_mean_size": 36.4}, "CCSD(T) against ωB97M-V": {"on_each_member's_sign": {"agree": 3, "disagree": 0}, "on_each_pair's_order": {"agree": 3, "disagree": 0}, "mean_difference": -0.393, "mean_absolute_difference_as_percent_of_the_mean_size": 13.2, "mean_absolute_difference_in_changes_between_members_as_percent_of_their_mean_size": 7.3}}}]}